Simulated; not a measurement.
{"formula": "Ti5CO2N2", "space_group": "R-3m", "property": "orbital make-up of the electronic states", "method": {"name": "r²SCAN, with Löwdin's projections of the states", "program": "our DFT code", "known_error": "In our tests on 61 crystals, our DFT code and VASP agreed within 0.05 eV on a centre and 1 point on a share nine times in ten, but another choice of orbitals often changes a share by 10 to 60% of itself, and typically moves a centre by 0.1 eV, or by 0.3 for an early metal's d and 0.7 for a metal's p."}, "notes": ["Our DFT code projects the states on free atoms' orbitals, made orthogonal by Löwdin's method, and our own script averages over energy, so counts and shares are approximate.", "A shell's centre is the mean energy of the middle 80% of its filled states, over all its element's atoms, and its marks are the means around their 10% and 90% points. Its count includes its share of the bonds, so a formally empty shell has one too.", "What a shell has below the lowest energy that is counted, as in the 2s bands of N, O and F, is left out, so its count can be short.", "Energies are from the Fermi level, and states are counted down to −12 eV. A shell may have gaps between its marks, so its centre is a mean and needn't be a level. Weight in a distant band can pull a mark far out, and the centre too.", "Densities of states are of both spins, and are converged to about 5%, except beside narrow peaks and in dips. Those at the Fermi level are averaged over about 0.1 eV, so beside a steep edge they take in its tail.", "The rest of the states lies in shells that aren't named, such as most elements' outer s, or in no orbital, as between the atoms. Most metals' empty p shells aren't projected on, so their neighbours' counts and shares take in part of that weight."], "caution": "The crystal's structure or ground state is in some doubt; see the notes after the results.", "structure": {"cell": {"a": 3.004, "c": 37.45}, "sites": [["Ti", "3a", 0, 0, 0], ["Ti", "6c", 0, 0, 0.1974], ["Ti", "6c", 0, 0, 0.3965], ["C", "3b", 0, 0, 0.5], ["O", "6c", 0, 0, 0.0984], ["N", "6c", 0, 0, 0.3003]], "relaxed_in": "r²SCAN", "starting_structure": "a calculated one, made by putting other elements into a structure from the Materials Project or the Crystallography Open Database and relaxing it with the learned potential PET-OMat"}, "values": {"filled_shells": {"Ti 3d": {"electrons_per_atom": 2.6, "centre_eV": -3.72, "lower_mark_eV": -7.6, "upper_mark_eV": -0.3}, "C 2p": {"electrons_per_atom": 3.4, "centre_eV": -4.19, "lower_mark_eV": -5.7, "upper_mark_eV": -3.1}, "O 2p": {"electrons_per_atom": 5.0, "centre_eV": -7.09, "lower_mark_eV": -8.2, "upper_mark_eV": -5.2}, "N 2p": {"electrons_per_atom": 4.2, "centre_eV": -5.76, "lower_mark_eV": -7.4, "upper_mark_eV": -4.3}}, "states_at_the_fermi_level_per_eV_per_atom": 0.51, "mean_states_per_eV_per_atom_in_ranges_from_the_fermi_level": {"−1.5 to 0 eV": 0.31, "−0.3 to 0 eV": 0.51, "0 to 0.3 eV": 0.5, "0 to 1.5 eV": 0.7}, "shares_at_the_fermi_level_percent": {"Ti 3d": 88, "N 2p": 5, "O 2p": 4, "C 2p": 1, "the rest": 2}, "states_at_the_fermi_level_per_eV_per_atom_of_its_element": {"Ti 3d": 0.89, "C 2p": 0.055, "O 2p": 0.11, "N 2p": 0.12}}, "ground_state": {"method": "r²SCAN", "program": "our DFT code", "energy_above_hull_meV_per_atom": 45, "magnetic_order": "none", "kind_of_order_is_decided_in_this_method": false}, "notes_on_the_results": {"notes": ["Within 1.5 eV of the Fermi level the density of states, per eV and atom and averaged over about 0.1 eV, is highest (1.29) at the upper end of that range. Within 1.5 eV of the Fermi level it is lowest (0.18) at the lower end of that range.", "The remaining notes are on the crystal's structure and ground state.", "The magnetic order is undecided, since the lowest states are too close to rank with confidence."]}, "run_times": {"this_property": ["Our DFT code, r²SCAN single point with density of states (10 atoms, 14×14×14 k-mesh, 25×25×25 k-mesh for the density of states): 38 s on 16 vCPUs (AMD EPYC)."]}}